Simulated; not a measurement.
{"formula": "MgSn3Br8", "space_group": "C222", "property": "Mössbauer parameters", "of": {"nucleus": "119Sn"}, "method": {"name": "r²SCAN+rVV10", "program": "dft", "known_error": "In our tests its isomer shifts missed 27 measured ones by 0.12 mm/s on average, and its splittings were typically a quarter off, and too large for tin(II)."}, "notes": ["The parameters are for atoms at rest. Velocities are for the γ ray of 23.87 keV. The splitting has the sign of eQVzz, for the excited level's tabulated quadrupole moment Q of −132 mb (Stone, IAEA, INDC(NDS)-0833, 2021). A site's number counts its element's sites in the structure's order.", "The isomer shift is against CaSnO₃ or SnO₂, from the density at the nucleus by a straight line that is fitted to the measured shifts of 27 sites. How well it ranks similar crystals hasn't been tested.", "Spin–orbit coupling is left out, which can move the gradients at and beside Sn. In our tests it moved some heavy elements' by next to nothing, and Bi's in Bi₂Se₃ by over half.", "The remaining notes are on the crystal's structure and ground state.", "The gap of a halide in r²SCAN+rVV10 is typically 25 to 35% too narrow, by our tests.", "With spin–orbit coupling a gap in r²SCAN+rVV10 is usually too narrow, so it needn't be nearer the real one than the gap without."], "values": {"sites": {"Sn1": {"isomer_shift_mm_per_s": 4.26, "quadrupole_splitting_mm_per_s": -0.2, "Vzz_1e21_V_per_m2": 2.33, "asymmetry": 0.35, "Vzz_axis": "along a"}, "Sn2": {"isomer_shift_mm_per_s": 4.12, "quadrupole_splitting_mm_per_s": -0.14, "Vzz_1e21_V_per_m2": 1.66, "asymmetry": 0.56, "Vzz_axis": "at 63° to its shortest bond (to Br)"}}, "mean_isomer_shift_mm_per_s": 4.17}, "structure": {"cell": {"a": 8.204, "b": 11.652, "c": 8.368}, "sites": [["Mg", "2a", 0, 0, 0], ["Sn", "2d", 0, 0, 0.5], ["Sn", "4k", 0.25, 0.25, 0.2461], ["Br", "4g", 0, 0.2305, 0], ["Br", "4h", 0, 0.2566, 0.5], ["Br", "8l", 0.2357, -0.0037, 0.2262]], "relaxed_in": "r²SCAN+rVV10", "starting_structure": "a calculated one from the Alexandria database"}, "ground_state": {"method": "r²SCAN+rVV10", "program": "dft", "energy_above_hull_meV_per_atom": 58, "magnetic_order": "none"}, "notes_on_the_results": {"notes": ["By Löwdin's projections, Sn1's valence shell holds 1.98 s and 1.44 p electrons, of which the p orbital along the axis of Vzz holds 0.45 electrons, and the two across it 0.49 each on average; Sn2's valence shell holds 1.94 s and 1.49 p electrons, of which the p orbital along the axis of Vzz holds 0.47 electrons, and the two across it 0.51 each on average. These counts move charge from anions to cations, so they compare only between sites with like neighbours, and to about 0.03 electron. In our tests an imbalance of under 0.2 electron followed the gradient poorly. In a few test crystals an s electron was worth about +3.6 mm/s of shift, and a p electron −0.4."]}, "run_times": {"this_property": ["r²SCAN+rVV10 single point with electric field gradients (12 atoms, 128 k-points): 38 s on 4 vCPUs (Intel Xeon).", "r²SCAN+rVV10 single point (12 atoms, 128 k-points): 64 s on 4 vCPUs (Intel Xeon).", "Together these used 6.8 vCPU-minutes."]}}